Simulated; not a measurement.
{"molecule": "HfO(OH)", "what": "The cross section and rate for the ionisation of hydroxooxohafnium by electrons, with its polarisability, in the gas", "formula": "HHfO2", "ligands": {"OH": "hydroxo"}, "about": "Each species is calculated as one molecule in vacuum, in its lowest form found. Molecules are chosen to fill series, and some have never been made.", "series": ["The ions of MO(OH), in the gas", "The ions of Hf(O)X, in the gas", "The ions of HfO(OH)ₙ, in the gas"], "method": {"structure": "The lowest form found of the neutral, a doublet, from starts that the learned potential OrbMol-v2 proposed. It was relaxed in ωB97X-D3(BJ), in PySCF.", "cross_section": "The binary-encounter-Bethe (BEB) model of Kim and Rudd (Phys. Rev. A 50, 3954), a formula with no fitted constant, on the binding and kinetic energies of Hartree–Fock orbitals from PySCF 2.15.1. Those are in def2-TZVP. The level with the largest share (98%) of the orbital that ωB97X-D3(BJ)'s ion lacks is moved to ωB97M-V's vertical ionisation energy, as is any that lies above that, and the others keep Hartree–Fock's energies, which are often too deep. The rates depend strongly on those levels, so they're rougher than the peak. It's the total over all the ions that a collision gives, but leaves out excitation followed by autoionisation. Orbitals of like energies are listed together. Atoms beyond Ne have that basis uncontracted, and SBKJC core potentials, after Huo and Kim (Chem. Phys. Lett. 319, 576). Ionisation from those cores is left out.", "on_G₀W₀'s_levels": "The same sum, on ωB97X-D3(BJ)'s orbitals in that basis, with their binding energies from PySCF's G₀W₀ (density-fitted, by analytic continuation), and with no level moved. Each estimates a band of the photoelectron spectrum, without spin–orbit coupling, though beyond about 20 eV a real band often breaks up into satellites. Levels that DFT puts deeper than 40 eV only keep DFT's energies, and are marked so. A level's make-up is Löwdin's, in the free atoms' orbitals. Each spin has levels of its own, which only roughly stand for the ion's multiplets.", "dipole_and_polarisability": "ωB97M-V without its VV10 term, in PySCF, with all electrons in x2c-TZVPPall and diffuse functions. The polarisability is the electronic part alone, from the dipole in small static fields."}, "checks_against_measurements": ["On 1 measured peak cross section of a transition metal's compound, BEB on Hartree–Fock's levels is off by 0.30 Å² (2.0%), but that is too few to judge. BEB on G₀W₀'s levels is off by 9.7%.", "The rates, and the cross sections away from the peak, aren't checked.", "On 23 measured first photoelectron bands of transition metals' compounds (mostly closed shells), G₀W₀ is off by a mean of 0.25 eV (2.6%) and at most 0.7 eV, which passes the limit of 5% that was set beforehand. Their deeper levels aren't checked.", "On 16 measured polarisabilities (of hydrides, halides, three metallocenes and OsO4), ωB97M-V is off by a mean of 0.31 Å³ (3.6%), which passes the limit of 6% that was set beforehand, as do its trends. It had no case like this one, so this counts as unchecked."], "vertical_ionisation_energy_eV": {"ωB97M-V": 7.36, "PBE0-D3(BJ)": 7.45, "r²SCAN-D4": 7.44, "B2GP-PLYP-D3(BJ)": 7.33, "CCSD(T)": 7.29}, "Hartree–Fock_orbitals_[binding_eV,kinetic_eV,electrons]": [[7.6, 13.8, 1, "moved to the ionisation energy"], [11.8, 50.6, 2], [12.1, 53.1, 2], [12.5, 63.2, 2], [13.9, 55.1, 2], [14.3, 57.7, 2], [18.5, 53.4, 2], [31.0, 80.5, 2], [35.2, 74.2, 2], [45.5, 43.6, 4], [46.3, 43.0, 2], [82.0, 33.0, 2], [558.5, 794.5, 4]], "BEB_cross_section_Å²": {"8 eV": 0.142, "10 eV": 0.581, "12 eV": 0.956, "15 eV": 1.93, "20 eV": 3.57, "30 eV": 5.64, "50 eV": 7.27, "70 eV": 7.72, "100 eV": 7.63, "200 eV": 6.28, "500 eV": 3.83, "1000 eV": 2.36}, "its_peak": {"eV": 78, "Å²": 7.75}, "BEB_rate_coefficient_for_Maxwellian_electrons_m³_per_s": {"kT = 2 eV": {"value": 6.2e-16, "with_the_methods'_highest_and_lowest_ionisation_energies": [5.8e-16, 6.4e-16]}, "kT = 3 eV": {"value": 3.2e-15, "with_the_methods'_highest_and_lowest_ionisation_energies": [3.1e-15, 3.3e-15]}, "kT = 5 eV": {"value": 1.5e-14, "with_the_methods'_highest_and_lowest_ionisation_energies": [1.5e-14, 1.5e-14]}, "kT = 10 eV": {"value": 6.2e-14, "with_the_methods'_highest_and_lowest_ionisation_energies": [6.1e-14, 6.3e-14]}}, "on_G₀W₀'s_levels": {"G₀W₀_levels_[binding_eV,kinetic_eV,electrons,make-up]": [[7.5, 16.0, 1, "67% Hf 6s, 20% Hf 5d"], [10.8, 59.2, 4, "82% O 2p"], [10.9, 52.7, 2, "78% O 2p"], [12.4, 56.5, 3, "87% O 2p"], [12.6, 57.7, 1, "86% O 2p"], [16.9, 55.0, 2, "71% O 2p"], [25.9, 82.3, 2, "81% O 2s"], [30.3, 75.0, 2, "73% O 2s"], [41.3, 43.2, 6, "96% Hf 5p", "DFT's"], [73.3, 33.5, 2, "98% Hf 5s", "DFT's"], [522.1, 793.9, 4, "100% O 1s", "DFT's"]], "BEB_cross_section_Å²": {"8 eV": 0.101, "10 eV": 0.498, "12 eV": 1.09, "15 eV": 2.43, "20 eV": 4.33, "30 eV": 6.62, "50 eV": 8.47, "70 eV": 8.94, "100 eV": 8.79, "200 eV": 7.18, "500 eV": 4.34, "1000 eV": 2.66}, "its_peak": {"eV": 76, "Å²": 8.96}, "BEB_rate_coefficient_for_Maxwellian_electrons_m³_per_s": {"kT = 2 eV": 6.4e-16, "kT = 3 eV": 3.6e-15, "kT = 5 eV": 1.8e-14, "kT = 10 eV": 7.3e-14}, "agreement": "Its first level, at 7.48 eV, is 2% above ωB97M-V's vertical ionisation energy. Its peak is 16% above that on Hartree–Fock's levels, and its rate at kT = 3 eV is 12% above theirs."}, "in_ωB97M-V": {"dipole_moment_D": 3.49, "mean_polarisability_Å³": 11.5}, "atoms_in_ωB97X-D3(BJ)_Å": "Hf 0.000 0.000 0.000; O -1.553 -0.509 -0.622; O -0.095 0.408 1.895; H -0.800 0.391 2.543", "run_times": ["ωB97X-D3(BJ) relaxations of a neutral species, with its vibrations, and its single points in four functionals and with spin–orbit coupling, and its ions at that structure, its Hartree–Fock orbitals and its dipole in small fields, in PySCF (4 atoms): 363 s on 4 vCPUs (AMD EPYC).", "ωB97X-D3(BJ) single points of a neutral and its cation, with the neutral's Hartree–Fock orbitals and G0W0 levels, in PySCF (4 atoms): 28 s on 4 vCPUs (AMD EPYC)."]}